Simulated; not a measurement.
{"series": "ZrO2 with n Sn on cation sites and 2 uncompensated anion vacancies, in a cell of 32 formula units, stress-free", "what_changes": "the number n", "about": "These values are gathered from the members' own records, and the series may have further members that aren't given here. A pair of members is compared in the methods that have both. The methods disagree on it if two put it in opposite orders, each by more than any stated margin, and it's otherwise too close to tell if one is within that margin. Signs are counted likewise. A percentage is null where the mean size is within the margin. Agreement between methods doesn't show that they're right.", "quantities": [{"quantity": "the monoclinic (P2₁/c) phase's energy over the polar phase's, in meV per formula unit", "methods_and_checks": ["DFT, from structures that the learned potential PET-MAD proposed. Each semilocal functional has its own relaxations, and any other method is a single point on those of r²SCAN+rVV10. The nearest checks against measurements follow, for r²SCAN+rVV10. The tetragonal phase's energy over the monoclinic's at 0 K, against the heats of that change in hot HfO2 and ZrO2: 28% too high on 2 values (mark 30%); the change is 98% off. This missed our marks. Whether the dopants with which one lab found a high remanent polarisation (Y, La, Sr, Ba, Nd, Sm and Er) favour polar over monoclinic HfO2, at 6.25%, more than those with a low one (Al, Ga, In, Mg, Co and Ni): 42 of 42 pairs go the right way. This met our marks. The order within either group wasn't tested. Which way HfO2's phases move with more Y, Sr, Ba, Mg or Ce, against experiment: 5 of 6 go the right way. This met our marks. The wrong one is Mg's."], "members": [{"member": "n = 0 (Zr32O62)", "r²SCAN+rVV10": -26.6, "r²SCAN": -42.7, "PBEsol": -43.2, "LDA": -31.1, "HSE06": -53.9}, {"member": "n = 1 (Zr31SnO62)", "r²SCAN+rVV10": -36.3, "r²SCAN": -51.7, "PBEsol": -52.6, "LDA": -40.9, "HSE06": -65.3}, {"member": "n = 2 (Zr30Sn2O62)", "r²SCAN+rVV10": -16.3, "r²SCAN": -28.5, "PBEsol": -32.1, "LDA": -21.8, "HSE06": -36.7}], "agreement": {"margin": 2.0, "all methods": {"on_each_member's_sign": {"agree": 3, "disagree": 0}, "on_each_pair's_order": {"agree": 3, "disagree": 0}}, "r²SCAN against r²SCAN+rVV10": {"on_each_member's_sign": {"agree": 3, "disagree": 0}, "on_each_pair's_order": {"agree": 3, "disagree": 0}, "mean_difference": -14.6, "mean_absolute_difference_as_percent_of_the_mean_size": 55.2, "mean_absolute_difference_in_changes_between_members_as_percent_of_their_mean_size": 19.5}, "PBEsol against r²SCAN+rVV10": {"on_each_member's_sign": {"agree": 3, "disagree": 0}, "on_each_pair's_order": {"agree": 3, "disagree": 0}, "mean_difference": -16.2, "mean_absolute_difference_as_percent_of_the_mean_size": 61.5, "mean_absolute_difference_in_changes_between_members_as_percent_of_their_mean_size": 4.0}, "LDA against r²SCAN+rVV10": {"on_each_member's_sign": {"agree": 3, "disagree": 0}, "on_each_pair's_order": {"agree": 3, "disagree": 0}, "mean_difference": -4.87, "mean_absolute_difference_as_percent_of_the_mean_size": 18.4, "mean_absolute_difference_in_changes_between_members_as_percent_of_their_mean_size": 5.0}, "HSE06 against r²SCAN+rVV10": {"on_each_member's_sign": {"agree": 3, "disagree": 0}, "on_each_pair's_order": {"agree": 3, "disagree": 0}, "mean_difference": -25.6, "mean_absolute_difference_as_percent_of_the_mean_size": 96.8, "mean_absolute_difference_in_changes_between_members_as_percent_of_their_mean_size": 43.0}}}, {"quantity": "the tetragonal (P4₂/nmc) phase's energy over the polar phase's, in meV per formula unit", "methods_and_checks": ["DFT, from structures that the learned potential PET-MAD proposed. Each semilocal functional has its own relaxations, and any other method is a single point on those of r²SCAN+rVV10. The nearest checks against measurements follow, for r²SCAN+rVV10. The tetragonal phase's energy over the monoclinic's at 0 K, against the heats of that change in hot HfO2 and ZrO2: 28% too high on 2 values (mark 30%); the change is 98% off. This missed our marks. Whether the dopants with which one lab found a high remanent polarisation (Y, La, Sr, Ba, Nd, Sm and Er) favour polar over monoclinic HfO2, at 6.25%, more than those with a low one (Al, Ga, In, Mg, Co and Ni): 42 of 42 pairs go the right way. This met our marks. The order within either group wasn't tested. Which way HfO2's phases move with more Y, Sr, Ba, Mg or Ce, against experiment: 5 of 6 go the right way. This met our marks. The wrong one is Mg's."], "members": [{"member": "n = 0 (Zr32O62)", "r²SCAN+rVV10": 18.7, "r²SCAN": 22.5, "PBEsol": 20.1, "LDA": 3.5, "HSE06": 23.3}, {"member": "n = 1 (Zr31SnO62)", "r²SCAN+rVV10": 3.0, "r²SCAN": 7.0, "PBEsol": 4.5, "LDA": -11.9, "HSE06": 8.1}, {"member": "n = 2 (Zr30Sn2O62)", "r²SCAN+rVV10": 5.4, "r²SCAN": 9.0, "PBEsol": 6.0, "LDA": -8.0, "HSE06": 9.9}], "agreement": {"margin": 2.0, "all methods": {"on_each_member's_sign": {"agree": 1, "disagree": 2}, "on_each_pair's_order": {"agree": 2, "disagree": 0, "too_close_to_tell": 1}}, "r²SCAN against r²SCAN+rVV10": {"on_each_member's_sign": {"agree": 3, "disagree": 0}, "on_each_pair's_order": {"agree": 2, "disagree": 0, "too_close_to_tell": 1}, "mean_difference": 3.8, "mean_absolute_difference_as_percent_of_the_mean_size": 42.1, "mean_absolute_difference_in_changes_between_members_as_percent_of_their_mean_size": 2.5}, "PBEsol against r²SCAN+rVV10": {"on_each_member's_sign": {"agree": 3, "disagree": 0}, "on_each_pair's_order": {"agree": 2, "disagree": 0, "too_close_to_tell": 1}, "mean_difference": 1.17, "mean_absolute_difference_as_percent_of_the_mean_size": 12.9, "mean_absolute_difference_in_changes_between_members_as_percent_of_their_mean_size": 5.7}, "LDA against r²SCAN+rVV10": {"on_each_member's_sign": {"agree": 1, "disagree": 2}, "on_each_pair's_order": {"agree": 3, "disagree": 0}, "mean_difference": -14.5, "mean_absolute_difference_as_percent_of_the_mean_size": 160.5, "mean_absolute_difference_in_changes_between_members_as_percent_of_their_mean_size": 11.5}, "HSE06 against r²SCAN+rVV10": {"on_each_member's_sign": {"agree": 3, "disagree": 0}, "on_each_pair's_order": {"agree": 2, "disagree": 0, "too_close_to_tell": 1}, "mean_difference": 4.73, "mean_absolute_difference_as_percent_of_the_mean_size": 52.4, "mean_absolute_difference_in_changes_between_members_as_percent_of_their_mean_size": 3.8}}}, {"quantity": "the polar phase's gap, in eV", "methods_and_checks": ["DFT, from structures that the learned potential PET-MAD proposed. Each semilocal functional has its own relaxations, and any other method is a single point on those of r²SCAN+rVV10. The gap counts a defect's level. The nearest checks against measurements follow. The HSE06 gap, against a film of Hf0.5Zr0.5O2: 6% too high on 1 value (mark 10%). This met our marks."], "members": [{"member": "n = 0 (Zr32O62)", "r²SCAN+rVV10": 1.6, "r²SCAN": 1.58, "PBEsol": 1.28, "LDA": 1.26, "HSE06": 2.22}, {"member": "n = 1 (Zr31SnO62)", "r²SCAN+rVV10": 1.82, "r²SCAN": 1.82, "PBEsol": 1.53, "LDA": 1.51, "HSE06": 2.28}, {"member": "n = 2 (Zr30Sn2O62)", "r²SCAN+rVV10": 2.75, "r²SCAN": 2.77, "PBEsol": 2.36, "LDA": 2.34, "HSE06": 3.39}], "agreement": {"margin": 0.03, "all methods": {"on_each_member's_sign": {"agree": 3, "disagree": 0}, "on_each_pair's_order": {"agree": 3, "disagree": 0}}, "r²SCAN against r²SCAN+rVV10": {"on_each_member's_sign": {"agree": 3, "disagree": 0}, "on_each_pair's_order": {"agree": 3, "disagree": 0}, "mean_difference": 0.0, "mean_absolute_difference_as_percent_of_the_mean_size": 0.6, "mean_absolute_difference_in_changes_between_members_as_percent_of_their_mean_size": 3.5}, "PBEsol against r²SCAN+rVV10": {"on_each_member's_sign": {"agree": 3, "disagree": 0}, "on_each_pair's_order": {"agree": 3, "disagree": 0}, "mean_difference": -0.333, "mean_absolute_difference_as_percent_of_the_mean_size": 16.2, "mean_absolute_difference_in_changes_between_members_as_percent_of_their_mean_size": 8.7}, "LDA against r²SCAN+rVV10": {"on_each_member's_sign": {"agree": 3, "disagree": 0}, "on_each_pair's_order": {"agree": 3, "disagree": 0}, "mean_difference": -0.353, "mean_absolute_difference_as_percent_of_the_mean_size": 17.2, "mean_absolute_difference_in_changes_between_members_as_percent_of_their_mean_size": 8.7}, "HSE06 against r²SCAN+rVV10": {"on_each_member's_sign": {"agree": 3, "disagree": 0}, "on_each_pair's_order": {"agree": 3, "disagree": 0}, "mean_difference": 0.573, "mean_absolute_difference_as_percent_of_the_mean_size": 27.9, "mean_absolute_difference_in_changes_between_members_as_percent_of_their_mean_size": 15.7}}}, {"quantity": "the barrier to uniform reversal across the cation planes, in meV per formula unit", "methods_and_checks": ["DFT, from structures that the learned potential PET-MAD proposed. Each semilocal functional has its own relaxations, and any other method is a single point on those of r²SCAN+rVV10. A barrier is its top over the starting state, so it leaves out the larger climb from any lower structure on the way. Barriers have no measured values. The nearest checks against measurements follow, for r²SCAN+rVV10. The steepest slope of a uniform reversal's energy against its polarisation, on the route where it's least, against the coercive fields along c of (111) HfO2 films with Ce, Y or Zr: 7.7 times as large on 5 values (mark 50%). This missed our marks. Films switch by nuclei and moving walls."], "members": [{"member": "n = 0 (Zr32O62)", "r²SCAN+rVV10": 109.4, "r²SCAN": 125.4, "PBEsol": 112.8, "LDA": 102.5, "HSE06": 147.0}, {"member": "n = 1 (Zr31SnO62)", "r²SCAN+rVV10": 116.9, "r²SCAN": 131.4, "PBEsol": 120.6, "LDA": 114.0, "HSE06": 151.9}, {"member": "n = 2 (Zr30Sn2O62)", "r²SCAN+rVV10": 113.6, "r²SCAN": 126.0, "PBEsol": 116.5, "LDA": 112.0, "HSE06": 145.4}], "agreement": {"margin": 2.0, "all methods": {"on_each_member's_sign": {"agree": 3, "disagree": 0}, "on_each_pair's_order": {"agree": 1, "disagree": 0, "too_close_to_tell": 2}}, "r²SCAN against r²SCAN+rVV10": {"on_each_member's_sign": {"agree": 3, "disagree": 0}, "on_each_pair's_order": {"agree": 2, "disagree": 0, "too_close_to_tell": 1}, "mean_difference": 14.3, "mean_absolute_difference_as_percent_of_the_mean_size": 12.6, "mean_absolute_difference_in_changes_between_members_as_percent_of_their_mean_size": 48.0}, "PBEsol against r²SCAN+rVV10": {"on_each_member's_sign": {"agree": 3, "disagree": 0}, "on_each_pair's_order": {"agree": 3, "disagree": 0}, "mean_difference": 3.33, "mean_absolute_difference_as_percent_of_the_mean_size": 2.9, "mean_absolute_difference_in_changes_between_members_as_percent_of_their_mean_size": 10.7}, "LDA against r²SCAN+rVV10": {"on_each_member's_sign": {"agree": 3, "disagree": 0}, "on_each_pair's_order": {"agree": 2, "disagree": 0, "too_close_to_tell": 1}, "mean_difference": -3.8, "mean_absolute_difference_as_percent_of_the_mean_size": 3.4, "mean_absolute_difference_in_changes_between_members_as_percent_of_their_mean_size": 70.7}, "HSE06 against r²SCAN+rVV10": {"on_each_member's_sign": {"agree": 3, "disagree": 0}, "on_each_pair's_order": {"agree": 2, "disagree": 0, "too_close_to_tell": 1}, "mean_difference": 34.8, "mean_absolute_difference_as_percent_of_the_mean_size": 30.7, "mean_absolute_difference_in_changes_between_members_as_percent_of_their_mean_size": 77.3}}}, {"quantity": "the barrier on the lowest free path found, in meV per formula unit", "methods_and_checks": ["DFT, from structures that the learned potential PET-MAD proposed. Each semilocal functional has its own relaxations, and any other method is a single point on those of r²SCAN+rVV10. A barrier is its top over the starting state, so it leaves out the larger climb from any lower structure on the way. On a free path the rows of atoms needn't reverse in step, so its barrier depends on the cell's size. The main method is r²SCAN+rVV10. The other methods have only the saddle that is highest in the main one. Barriers have no measured values. The nearest checks against measurements follow, for r²SCAN+rVV10. The steepest slope of a uniform reversal's energy against its polarisation, on the route where it's least, against the coercive fields along c of (111) HfO2 films with Ce, Y or Zr: 7.7 times as large on 5 values (mark 50%). This missed our marks. Films switch by nuclei and moving walls."], "members": [{"member": "n = 0 (Zr32O62)", "note": "Its own record lists a doubt. In r²SCAN and LDA no saddle was found near the free path's top, so it has no value there.", "r²SCAN+rVV10": 43.2, "PBEsol": 43.8, "HSE06": 41.1}, {"member": "n = 1 (Zr31SnO62)", "note": "No value, for a reason that its own record gives."}, {"member": "n = 2 (Zr30Sn2O62)", "note": "Not every route had a reversed state to search towards.", "r²SCAN+rVV10": 32.3, "r²SCAN": 38.8, "PBEsol": 32.6, "LDA": 29.6, "HSE06": 46.2}], "agreement": {"margin": 2.0, "all methods": {"on_each_member's_sign": {"agree": 2, "disagree": 0}, "on_each_pair's_order": {"agree": 0, "disagree": 1}}, "PBEsol against r²SCAN+rVV10": {"on_each_member's_sign": {"agree": 2, "disagree": 0}, "on_each_pair's_order": {"agree": 1, "disagree": 0}, "mean_difference": 0.45, "mean_absolute_difference_as_percent_of_the_mean_size": 1.2, "mean_absolute_difference_in_changes_between_members_as_percent_of_their_mean_size": 2.8}, "HSE06 against r²SCAN+rVV10": {"on_each_member's_sign": {"agree": 2, "disagree": 0}, "on_each_pair's_order": {"agree": 0, "disagree": 1}, "mean_difference": 5.9, "mean_absolute_difference_as_percent_of_the_mean_size": 21.2, "mean_absolute_difference_in_changes_between_members_as_percent_of_their_mean_size": 146.8}}}, {"quantity": "the polarisation that reverses across the cation planes, in μC/cm²", "methods_and_checks": ["DFT, from structures that the learned potential PET-MAD proposed. Each semilocal functional has its own relaxations, and any other method is a single point on those of r²SCAN+rVV10. The nearest checks against measurements follow, for r²SCAN+rVV10. The polarisation by the tetragonal route, against spontaneous ones inferred from Y-doped HfO2 films: 12% off on 3 values (mark 20%). This met our marks. That polarisation, against √3 times the remanent one of (111) HfO2 films with Ce, Y or Zr: 2.1 times as large on 5 values (mark 20%); the changes are 46% off; 2 of 2 go the right way. This missed our marks. A remanent value counts only the part of a film that is polar and switches."], "members": [{"member": "n = 0 (Zr32O62)", "r²SCAN+rVV10": 64.5, "r²SCAN": 65.9, "PBEsol": 64.1, "LDA": 63.6}, {"member": "n = 1 (Zr31SnO62)", "r²SCAN+rVV10": 66.0, "r²SCAN": 67.9, "PBEsol": 65.6, "LDA": 65.3}, {"member": "n = 2 (Zr30Sn2O62)", "r²SCAN+rVV10": 65.7, "r²SCAN": 67.5, "PBEsol": 65.3, "LDA": 65.0}], "agreement": {"margin": 0.3, "all methods": {"on_each_member's_sign": {"agree": 3, "disagree": 0}, "on_each_pair's_order": {"agree": 2, "disagree": 0, "too_close_to_tell": 1}}, "r²SCAN against r²SCAN+rVV10": {"on_each_member's_sign": {"agree": 3, "disagree": 0}, "on_each_pair's_order": {"agree": 2, "disagree": 0, "too_close_to_tell": 1}, "mean_difference": 1.7, "mean_absolute_difference_as_percent_of_the_mean_size": 2.6, "mean_absolute_difference_in_changes_between_members_as_percent_of_their_mean_size": 33.3}, "PBEsol against r²SCAN+rVV10": {"on_each_member's_sign": {"agree": 3, "disagree": 0}, "on_each_pair's_order": {"agree": 2, "disagree": 0, "too_close_to_tell": 1}, "mean_difference": -0.4, "mean_absolute_difference_as_percent_of_the_mean_size": 0.6, "mean_absolute_difference_in_changes_between_members_as_percent_of_their_mean_size": 0.0}, "LDA against r²SCAN+rVV10": {"on_each_member's_sign": {"agree": 3, "disagree": 0}, "on_each_pair's_order": {"agree": 2, "disagree": 0, "too_close_to_tell": 1}, "mean_difference": -0.767, "mean_absolute_difference_as_percent_of_the_mean_size": 1.2, "mean_absolute_difference_in_changes_between_members_as_percent_of_their_mean_size": 13.3}}}]}